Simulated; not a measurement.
{"series": "Core levels after adsorption of GeH2 on the metals, nitrides and oxides that meet in selective deposition", "what_changes": "the surface", "about": "These values are gathered from the members' own records, and the series may have further members that aren't given here. A pair of members is compared in the methods that have both. The methods disagree on it if two put it in opposite orders, each by more than any stated margin, and it's otherwise too close to tell if one is within that margin. Signs are counted likewise. A percentage is null where the mean size is within the margin. Agreement between methods doesn't show that they're right.", "quantities": [{"quantity": "shift from free GeH2's Ge bonded to 2 H, in eV", "methods_and_checks": ["Plane-wave PAW DFT in VASP 6.6.1, as the difference of total energies with and without a core hole, corrected on a surface for the hole's periodic images. Each functional takes the same structure, which r²SCAN+rVV10 in our DFT code relaxed, mostly from a learned potential's proposal. Each element's binding energies are tied to one measured line, so the functionals' agreement on their size shows little, and it's their changes between members that test them. The runs have a frozen core, and on our test molecules r²SCAN's 2p shifts of Al, Si, P and S were on average 6 to 7% larger than all-electron PySCF's, by up to 0.6 eV, and some metals' were off by as large a share or more. A small shift whose initial- and final-state parts nearly cancel can be off by a larger one. A member with unlike atoms of an element gives the sort that its note names. Unless the quantity names an element, that atom can be of another element from one member to the next, as the one that binds comes first. Outside metals each face has its own zero, its vacuum level, so a change of binding energy between faces includes that of their potentials, and spectra wouldn't show it as it stands. Members can differ in their site and coverage, and their own records have the known errors."], "members": [{"member": "bare Cu(111)", "note": "3d5/2 of Ge in GeH2, bonded to 2 H, and to 3 Cu of the surface; counted from free GeH2's Ge bonded to 2 H; its sort is unchecked against measurements", "r²SCAN": -4.15, "RPBE": -4.21, "PBEsol": -3.97}, {"member": "hydroxylated α-Al₂O₃(0001), with 15.3 bridging OH per nm²", "note": "3d5/2 of Ge in GeH2, bonded to 2 H, and to O of the surface; counted from free GeH2's Ge bonded to 2 H; its sort is unchecked against measurements", "r²SCAN": -3.53, "HSE06": -3.47, "PBEsol": -3.57}, {"member": "α-cristobalite SiO₂(101) with 4.9 single silanols per nm²", "note": "3d5/2 of Ge in GeH2, bonded to 2 H, and to O of the surface; counted from free GeH2's Ge bonded to 2 H; its sort is unchecked against measurements", "r²SCAN": -1.79, "HSE06": -1.72, "PBEsol": -1.84}], "agreement": {"margin": 0.1, "all methods": {"on_each_member's_sign": {"agree": 3, "disagree": 0}, "on_each_pair's_order": {"agree": 3, "disagree": 0}}, "PBEsol against r²SCAN": {"on_each_member's_sign": {"agree": 3, "disagree": 0}, "on_each_pair's_order": {"agree": 3, "disagree": 0}, "mean_difference": 0.03, "mean_absolute_difference_as_percent_of_the_mean_size": 2.9, "mean_absolute_difference_in_changes_between_members_as_percent_of_their_mean_size": 9.7}, "HSE06 against r²SCAN": {"on_each_member's_sign": {"agree": 2, "disagree": 0}, "on_each_pair's_order": {"agree": 1, "disagree": 0}, "mean_difference": 0.065, "mean_absolute_difference_as_percent_of_the_mean_size": 2.4, "mean_absolute_difference_in_changes_between_members_as_percent_of_their_mean_size": 0.6}}}, {"quantity": "shift from the substrate's own line, of a surface atom that the species has changed, in eV", "methods_and_checks": ["Plane-wave PAW DFT in VASP 6.6.1, as the difference of total energies with and without a core hole, corrected on a surface for the hole's periodic images. Each functional takes the same structure, which r²SCAN+rVV10 in our DFT code relaxed, mostly from a learned potential's proposal. Each element's binding energies are tied to one measured line, so the functionals' agreement on their size shows little, and it's their changes between members that test them. The runs have a frozen core, and on our test molecules r²SCAN's 2p shifts of Al, Si, P and S were on average 6 to 7% larger than all-electron PySCF's, by up to 0.6 eV, and some metals' were off by as large a share or more. A small shift whose initial- and final-state parts nearly cancel can be off by a larger one. A member with unlike atoms of an element gives the sort that its note names. Unless the quantity names an element, that atom can be of another element from one member to the next, as the one that binds comes first. Outside metals each face has its own zero, its vacuum level, so a change of binding energy between faces includes that of their potentials, and spectra wouldn't show it as it stands. Members can differ in their site and coverage, and their own records have the known errors."], "members": [{"member": "bare Cu(111)", "note": "2p3/2 of surface Cu bonded to 9 Cu, and to Ge of the species; its sort is unchecked against measurements", "r²SCAN": 0.06, "RPBE": 0.07, "PBEsol": 0.07}, {"member": "hydroxylated α-Al₂O₃(0001), with 15.3 bridging OH per nm²", "note": "1s of surface O bonded to H and 2 Al, and to Ge of the species; its sort is unchecked against measurements", "r²SCAN": 2.05, "HSE06": 2.04, "PBEsol": 1.95}, {"member": "α-cristobalite SiO₂(101) with 4.9 single silanols per nm²", "note": "1s of surface O bonded to H and Si, and to Ge of the species; its sort is unchecked against measurements", "r²SCAN": 1.39, "HSE06": 1.38, "PBEsol": 1.37}], "agreement": {"margin": 0.1, "all methods": {"on_each_member's_sign": {"agree": 2, "disagree": 0, "too_close_to_tell": 1}, "on_each_pair's_order": {"agree": 3, "disagree": 0}}, "PBEsol against r²SCAN": {"on_each_member's_sign": {"agree": 2, "disagree": 0, "too_close_to_tell": 1}, "on_each_pair's_order": {"agree": 3, "disagree": 0}, "mean_difference": -0.0367, "mean_absolute_difference_as_percent_of_the_mean_size": 3.7, "mean_absolute_difference_in_changes_between_members_as_percent_of_their_mean_size": 5.5}, "HSE06 against r²SCAN": {"on_each_member's_sign": {"agree": 2, "disagree": 0}, "on_each_pair's_order": {"agree": 1, "disagree": 0}, "mean_difference": -0.01, "mean_absolute_difference_as_percent_of_the_mean_size": 0.6, "mean_absolute_difference_in_changes_between_members_as_percent_of_their_mean_size": 0.0}}}, {"quantity": "Ge 3d5/2 binding energy from the clean face's vacuum level, in eV", "methods_and_checks": ["Plane-wave PAW DFT in VASP 6.6.1, as the difference of total energies with and without a core hole, corrected on a surface for the hole's periodic images. Each functional takes the same structure, which r²SCAN+rVV10 in our DFT code relaxed, mostly from a learned potential's proposal. Each element's binding energies are tied to one measured line, so the functionals' agreement on their size shows little, and it's their changes between members that test them. The runs have a frozen core, and on our test molecules r²SCAN's 2p shifts of Al, Si, P and S were on average 6 to 7% larger than all-electron PySCF's, by up to 0.6 eV, and some metals' were off by as large a share or more. A small shift whose initial- and final-state parts nearly cancel can be off by a larger one. A member with unlike atoms of an element gives the sort that its note names. Unless the quantity names an element, that atom can be of another element from one member to the next, as the one that binds comes first. Outside metals each face has its own zero, its vacuum level, so a change of binding energy between faces includes that of their potentials, and spectra wouldn't show it as it stands. Members can differ in their site and coverage, and their own records have the known errors."], "members": [{"member": "hydroxylated α-Al₂O₃(0001), with 15.3 bridging OH per nm²", "note": "3d5/2 of Ge in GeH2, bonded to 2 H, and to O of the surface; its sort is unchecked against measurements", "r²SCAN": 34.01, "HSE06": 34.08, "PBEsol": 34.03}, {"member": "α-cristobalite SiO₂(101) with 4.9 single silanols per nm²", "note": "3d5/2 of Ge in GeH2, bonded to 2 H, and to O of the surface; its sort is unchecked against measurements", "r²SCAN": 35.75, "HSE06": 35.83, "PBEsol": 35.76}], "agreement": {"margin": 0.1, "all methods": {"on_each_member's_sign": {"agree": 2, "disagree": 0}, "on_each_pair's_order": {"agree": 1, "disagree": 0}}, "HSE06 against r²SCAN": {"on_each_member's_sign": {"agree": 2, "disagree": 0}, "on_each_pair's_order": {"agree": 1, "disagree": 0}, "mean_difference": 0.075, "mean_absolute_difference_as_percent_of_the_mean_size": 0.2, "mean_absolute_difference_in_changes_between_members_as_percent_of_their_mean_size": 0.6}, "PBEsol against r²SCAN": {"on_each_member's_sign": {"agree": 2, "disagree": 0}, "on_each_pair's_order": {"agree": 1, "disagree": 0}, "mean_difference": 0.015, "mean_absolute_difference_as_percent_of_the_mean_size": 0.0, "mean_absolute_difference_in_changes_between_members_as_percent_of_their_mean_size": 0.6}}}]}